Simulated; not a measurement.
{"formula": "KNaSmNbO5", "space_group": "P4/nmm", "property": "electronic permittivity and Born charges", "method": {"name": "HSE06 perturbation theory, with the ions held, on the structure from r²SCAN", "program": "our DFT code", "known_error": "In our tests of HSE06 on 19 crystals without moments, the electronic permittivity was typically 2% from the measured one, and at worst 35% too low, but no tested crystal had 4f in the core."}, "notes": ["The indices and the reflectance, at normal incidence, hold well below the gap and above the vibrations, and the polarisability is by Clausius and Mossotti's relation. A single permittivity is a mean over directions, and the single index and the reflectance follow from the mean electronic permittivity. The principal indices are listed lowest first, and the birefringence is their spread.", "Tensors have x along a and y in the plane of a and b, and a Born tensor is that of the atom at its site's listed position, with a row for each direction of the field. An element's sites are numbered in the structure's order.", "The structure's stability wasn't tested in HSE06.", "The remaining notes are on the crystal's structure and ground state.", "Sm is calculated as trivalent, with its 4f electrons held in the core, so their moment and levels are left out. Its PAW file is pslibrary's, regenerated with an added f projector that was set by agreement with VASP.", "Sm's empty 4f level may really lie below the conduction band, and narrow the gap.", "The gap in r²SCAN is usually too narrow, unless a real 4f level lies inside it."], "values": {"electronic_permittivity": 3.2, "refractive_index": 1.79, "principal_refractive_indices": [1.757, 1.804, 1.804], "birefringence": 0.047, "reflectance_below_the_gap": 0.08, "electronic_polarisability_Å3_per_formula_unit": 13.4, "electronic_permittivity_tensor": [[3.25, 0, 0], [0, 3.25, 0], [0, 0, 3.09]], "born_charges_e": [{"site": "K", "mean": 1.22, "tensor": [[1.18, 0, 0], [0, 1.18, 0], [0, 0, 1.3]]}, {"site": "Na", "mean": 1.21, "tensor": [[1.22, 0, 0], [0, 1.22, 0], [0, 0, 1.18]]}, {"site": "Sm", "mean": 3.79, "tensor": [[3.97, 0, 0], [0, 3.97, 0], [0, 0, 3.45]]}, {"site": "Nb", "mean": 4.42, "tensor": [[4.83, 0, 0], [0, 4.83, 0], [0, 0, 3.59]]}, {"site": "O1", "mean": -1.86, "tensor": [[-1.15, 0, 0], [0, -1.15, 0], [0, 0, -3.27]]}, {"site": "O2", "mean": -2.2, "tensor": [[-2.51, -0.32, -0.62], [-0.32, -2.51, -0.62], [-0.34, -0.34, -1.56]]}]}, "structure": {"origin_choice": 2, "cell": {"a": 5.685, "c": 8.23}, "sites": [["K", "2a", 0.75, 0.25, 0], ["Na", "2c", 0.25, 0.25, 0.2413], ["Sm", "2b", 0.75, 0.25, 0.5], ["Nb", "2c", 0.25, 0.25, 0.7414], ["O", "2c", 0.25, 0.25, 0.9651], ["O", "8j", 0.0186, 0.0186, 0.6692]], "relaxed_in": "r²SCAN", "starting_structure": "a calculated one from the Materials Project"}, "ground_state": {"method": "r²SCAN", "program": "our DFT code", "energy_above_hull_meV_per_atom": 0, "magnetic_order_without_4f_moments": "none"}, "run_times": {"this_property": ["Our DFT code, HSE06 single point (18 atoms, 8 k-points): 26 s on 16 vCPUs (AMD EPYC).", "Our DFT code, HSE06 DFPT permittivity and Born charges with their ground state (18 atoms, 8 k-points): 66 s on 16 vCPUs (AMD EPYC).", "Together these used 25 vCPU-minutes."]}}